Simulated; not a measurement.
{"material": "amorphous SiO₂/largely crystalline HfO₂ with an oxide layer of 50% Ca and 50% Po", "family": "dipole layers between amorphous silica and largely crystalline hafnia", "design": {"dopant": "Ca", "codopant": "Po", "share": 50}, "added_cations_1e14_per_cm2": {"Ca": 3.63, "Po": 3.63}, "method": "Learned potentials made this structure. NEP89 quenched the two films, and PET-MAD relaxed them, and then, with every mass set to 25 u, melted the middle of the stack at 5000 K, held it at 3200 K for 4.5 ps, cooled it to 1400 K in 9 ps and then to 100 K, and relaxed it. r²SCAN at 500 eV (PAW, Γ point, dipole correction) then relaxed it for up to 12 steps, towards 0.12 eV/Å. Atoms tagged 0 stayed where the potentials put them, and those tagged 2 moved as one body. The undoped stacks' and crystalline oxides' values were calculated beforehand in the DFT code, with the same PAW files. A threshold shift is the vacuum step of a blank, which is the same stack with a layer of HfO₂, less this stack's.", "check_against_measurements": "This method missed its check: for six elements, differences between mean shifts were 0.32 V off, where 0.25 was allowed and predicting no change gives 0.44. That supports a large change's direction, and not its size. The other quantities are unchecked. No measured shift was compared for Ca. No measured shift was compared for Po.", "limits": "There is no silicon channel, gate metal or fixed charge, and the layer was put at the interface by hand. The potentials have no explicit long-range electrostatics. PET-MAD's energies favour large dipoles more than r²SCAN's do, so it probably exaggerates differences between layers. The slab's free faces can set its gap. The melt's height is fixed by an assumed volume for each oxide, which the added thickness mostly repeats.", "note": "This is one small glass. Its step scatters from glass to glass by 0.6 to 1.2 V, depending on the layer, so only the mean of many is a prediction. A state's shares are as the DFT code divides it among the atoms, and another division would give other shares.", "zero_of_the_shifts": "The blank only adds HfO₂ to HfO₂, which should shift nothing, yet its vacuum step lies 0.26 ± 0.05 V from that of the stack with no layer, for an unknown cause. So the zero of these shifts is unsure by about that much, and those from the blank were mostly more negative than the measured ones.", "threshold_shift_of_all_cells_V": {"mean": -0.968, "standard_error": 0.074, "cells": 127, "mean_from_the_stack_with_no_layer": -0.707}, "r2SCAN": {"vacuum_step_hafnia_less_silica_eV": -0.825, "slab_gap_eV": 3.745, "highest_filled_state_shares": {"O": 0.94, "Si": 0.03, "Hf": 0.0, "Ca": 0.01, "Po": 0.01}, "lowest_empty_state_shares": {"O": 0.5, "Si": 0.01, "Hf": 0.06, "Ca": 0.02, "Po": 0.42}, "threshold_shift_V": -0.173, "largest_force_left_eV_per_angstrom": 0.189, "dopants": {"Ca": {"effective_coordination_number": 4.67, "oxygen_bond_angstrom": 2.317, "share_of_its_oxygens_on_Si": 0.78, "share_of_its_oxygens_on_Hf": 0.11}, "Po": {"effective_coordination_number": 3.85, "oxygen_bond_angstrom": 2.093, "share_of_its_oxygens_on_Si": 0.5, "share_of_its_oxygens_on_Hf": 0.44}}, "Si_O_Si_bridges": 39, "oxygens_on_one_Si": 18, "O_O_bonds": 0}, "structure_from_the_learned_potentials": {"cell_angstrom": [10.5, 10.5, 29.0], "elements": "O O Si Si Si Si O Si O O O Si O O O O O O O O Si Si Si Si O O O O O O O Si O O O O O O Si O Si O O O Si Si Si Si O O Si Si Si O O O Si O O O O O O Si Si Si O O O O O O Hf O O O Hf O Hf O O Hf Hf O Hf O O O O Hf O Hf Hf O O O O O O O O O O O O O O O O Hf O O Hf Hf O Hf O O O O Hf Hf Hf O Hf Hf Hf Hf O O O O O O Hf O O O O Hf Hf O O Hf O Ca O Po O Po O Po O O O O Ca O O Ca Po O Ca O", "tags": "01000011111001110101001001000010001001101101101111101111101100010011000011211122222122212221112211222121211111121222211212121221121122211211212111111111111111111111", "positions_angstrom": [[1.488, 1.186, 6.884], [3.566, 1.46, 9.763], [5.208, 3.607, 6.228], [2.001, 6.512, 8.449], [0.108, 1.765, 7.579], [2.524, 10.424, 6.658], [9.108, 2.58, 10.758], [9.998, 9.95, 11.941], [4.982, 0.143, 17.023], [3.633, 2.816, 12.134], [6.572, 2.711, 14.739], [10.142, 4.735, 7.879], [2.964, 9.984, 8.177], [9.43, 7.676, 9.842], [4.751, 9.562, 10.095], [0.598, 8.742, 11.554], [0.076, 7.246, 5.085], [0.316, 6.072, 11.584], [6.92, 10.474, 6.097], [6.209, 0.802, 11.691], [5.449, 0.636, 6.431], [6.545, 5.991, 6.37], [4.098, 1.506, 16.811], [3.738, 6.014, 6.093], [5.057, 3.62, 7.845], [6.858, 3.913, 9.812], [7.717, 6.801, 5.614], [5.443, 2.107, 5.752], [2.614, 6.814, 5.261], [1.752, 9.341, 5.727], [1.783, 7.223, 9.888], [5.653, 4.68, 8.908], [9.348, 0.839, 7.07], [1.266, 7.563, 7.453], [7.109, 8.828, 10.752], [9.539, 5.99, 7.058], [3.376, 6.123, 7.678], [5.174, 9.055, 12.558], [8.36, 3.978, 10.393], [9.103, 8.836, 6.2], [5.911, 9.842, 11.274], [0.258, 1.474, 9.142], [10.342, 3.314, 7.098], [0.21, 0.888, 11.956], [5.116, 5.699, 11.783], [9.23, 7.217, 6.014], [2.905, 1.752, 11.23], [5.945, 6.924, 16.285], [4.743, 5.202, 10.174], [9.223, 4.597, 9.178], [0.063, 1.91, 10.691], [4.172, 0.146, 9.056], [0.326, 7.406, 10.665], [5.27, 4.503, 12.97], [8.589, 4.772, 11.814], [2.891, 0.324, 12.016], [9.826, 5.357, 12.741], [7.96, 9.428, 8.294], [1.496, 2.676, 10.934], [9.201, 10.144, 10.53], [6.523, 4.466, 5.802], [3.907, 4.44, 5.665], [3.986, 0.092, 5.911], [8.394, 8.985, 9.774], [1.427, 7.761, 5.836], [8.323, 10.082, 6.868], [3.671, 6.404, 12.203], [0.358, 0.523, 18.251], [5.176, 6.732, 5.903], [1.083, 5.178, 8.489], [6.45, 5.825, 8.021], [5.37, 0.556, 8.05], [7.441, 1.666, 19.739], [5.797, 8.129, 20.078], [7.455, 4.246, 22.093], [10.297, 6.05, 17.985], [5.703, 9.525, 18.505], [9.221, 5.516, 20.261], [7.455, 8.027, 23.472], [0.46, 6.78, 21.89], [3.955, 4.251, 22.102], [5.706, 5.362, 22.376], [3.953, 8.03, 23.478], [8.935, 8.052, 19.689], [5.705, 0.118, 22.384], [0.455, 4.25, 22.102], [9.205, 1.481, 23.865], [5.694, 2.954, 20.027], [2.204, 1.486, 23.872], [3.955, 2.782, 23.496], [5.705, 1.483, 23.862], [0.32, 6.817, 19.78], [7.334, 6.875, 19.789], [2.932, 1.222, 17.986], [2.205, 9.178, 23.909], [2.205, 3.93, 23.915], [2.246, 3.022, 20.061], [0.357, 3.207, 17.985], [9.201, 3.926, 23.914], [0.458, 9.504, 22.092], [3.947, 1.532, 21.909], [7.018, 7.25, 15.143], [2.204, 6.735, 23.856], [9.282, 9.55, 13.287], [7.454, 1.528, 21.907], [1.955, 9.398, 16.443], [4.275, 5.632, 18.23], [7.495, 5.507, 18.324], [5.94, 5.223, 16.238], [5.784, 4.305, 18.42], [3.619, 1.814, 15.347], [3.943, 6.78, 21.892], [9.397, 9.668, 18.599], [0.457, 8.028, 23.477], [5.707, 9.174, 23.904], [2.205, 0.124, 22.39], [7.455, 9.501, 22.086], [10.348, 1.781, 15.371], [9.579, 8.844, 16.692], [3.953, 9.505, 22.092], [2.151, 9.878, 18.41], [0.455, 2.781, 23.497], [3.868, 1.982, 19.8], [9.206, 6.731, 23.844], [0.58, 1.934, 19.748], [9.205, 5.362, 22.376], [2.205, 5.368, 22.381], [4.06, 6.844, 19.727], [5.561, 0.405, 20.074], [5.708, 3.928, 23.915], [2.436, 8.684, 13.798], [2.256, 0.391, 20.257], [5.703, 6.734, 23.843], [0.457, 1.533, 21.91], [7.455, 2.779, 23.493], [2.174, 6.111, 20.159], [9.215, 0.372, 20.291], [9.204, 9.171, 23.902], [4.689, 2.741, 17.725], [9.115, 4.227, 18.487], [9.206, 0.118, 22.385], [5.72, 5.554, 20.269], [7.453, 6.774, 21.888], [2.607, 7.838, 15.538], [9.265, 2.854, 19.992], [5.004, 1.719, 13.502], [9.317, 4.413, 16.195], [3.212, 8.664, 11.955], [4.45, 7.385, 15.872], [9.546, 6.776, 16.101], [0.309, 4.305, 13.459], [6.85, 4.578, 14.37], [6.401, 7.742, 17.643], [7.533, 10.496, 18.396], [3.704, 8.616, 18.706], [0.785, 8.6, 19.095], [2.251, 4.536, 12.246], [6.424, 6.538, 11.892], [1.033, 6.637, 15.581], [7.486, 7.969, 13.137], [0.624, 3.465, 15.862], [9.213, 6.471, 13.712], [0.116, 10.198, 15.144], [7.514, 2.973, 18.18]]}, "structure_after_r2SCAN": {"cell_angstrom": [10.5, 10.5, 29.0], "elements": "O O Si Si Si Si O Si O O O Si O O O O O O O O Si Si Si Si O O O O O O O Si O O O O O O Si O Si O O O Si Si Si Si O O Si Si Si O O O Si O O O O O O Si Si Si O O O O O O Hf O O O Hf O Hf O O Hf Hf O Hf O O O O Hf O Hf Hf O O O O O O O O O O O O O O O O Hf O O Hf Hf O Hf O O O O Hf Hf Hf O Hf Hf Hf Hf O O O O O O Hf O O O O Hf Hf O O Hf O Ca O Po O Po O Po O O O O Ca O O Ca Po O Ca O", "tags": "01000011111001110101001001000010001001101101101111101111101100010011000011211122222122212221112211222121211111121222211212121221121122211211212111111111111111111111", "positions_angstrom": [[1.488, 1.186, 6.884], [3.539, 1.46, 9.743], [5.208, 3.607, 6.228], [2.001, 6.512, 8.449], [0.108, 1.765, 7.579], [2.524, 10.424, 6.658], [9.13, 2.6, 10.781], [9.964, 9.949, 11.883], [4.384, 0.413, 16.533], [3.776, 2.787, 12.105], [5.934, 2.743, 14.791], [10.142, 4.735, 7.879], [2.964, 9.984, 8.177], [9.397, 7.683, 9.846], [4.73, 9.572, 10.108], [0.566, 8.732, 11.562], [0.076, 7.246, 5.085], [0.297, 6.05, 11.5], [6.92, 10.474, 6.097], [6.13, 0.823, 11.759], [5.449, 0.636, 6.431], [6.545, 5.991, 6.37], [3.414, 1.745, 16.489], [3.738, 6.014, 6.093], [5.057, 3.62, 7.845], [6.836, 3.891, 9.806], [7.717, 6.801, 5.614], [5.443, 2.107, 5.752], [2.614, 6.814, 5.261], [1.752, 9.341, 5.727], [1.76, 7.283, 9.854], [5.653, 4.68, 8.908], [9.348, 0.839, 7.07], [1.266, 7.563, 7.453], [7.101, 8.903, 10.758], [9.539, 5.99, 7.058], [3.376, 6.123, 7.678], [5.14, 9.066, 12.576], [8.344, 3.966, 10.37], [9.103, 8.836, 6.2], [5.861, 9.87, 11.294], [0.296, 1.549, 9.156], [10.342, 3.314, 7.098], [0.198, 0.874, 11.952], [4.972, 5.8, 11.655], [9.23, 7.217, 6.014], [2.942, 1.785, 11.225], [5.727, 7.103, 16.048], [4.674, 5.191, 10.101], [9.2, 4.584, 9.156], [0.098, 1.947, 10.719], [4.172, 0.146, 9.056], [0.313, 7.409, 10.638], [4.94, 4.784, 12.99], [8.522, 4.789, 11.767], [2.901, 0.376, 12.047], [9.769, 5.413, 12.631], [7.96, 9.428, 8.294], [1.521, 2.705, 11.039], [9.235, 10.166, 10.447], [6.523, 4.466, 5.802], [3.907, 4.44, 5.665], [3.986, 0.092, 5.911], [8.381, 9.001, 9.768], [1.427, 7.761, 5.836], [8.323, 10.082, 6.868], [3.513, 6.506, 11.984], [-0.352, 0.683, 17.914], [5.176, 6.732, 5.903], [1.083, 5.178, 8.489], [6.45, 5.825, 8.021], [5.37, 0.556, 8.05], [6.709, 1.875, 19.421], [4.96, 8.348, 19.657], [6.694, 4.425, 21.781], [9.635, 6.176, 17.752], [5.023, 9.75, 18.08], [8.474, 5.707, 19.965], [6.695, 8.206, 23.16], [-0.301, 6.959, 21.579], [3.194, 4.431, 21.791], [4.945, 5.542, 22.065], [3.193, 8.209, 23.166], [8.22, 8.246, 19.449], [4.945, 0.297, 22.073], [-0.306, 4.43, 21.791], [8.444, 1.66, 23.553], [4.97, 3.145, 19.728], [1.443, 1.665, 23.56], [3.194, 2.961, 23.184], [4.945, 1.662, 23.551], [-0.418, 7.006, 19.518], [6.582, 7.112, 19.476], [2.355, 1.328, 17.712], [1.445, 9.357, 23.597], [1.444, 4.109, 23.604], [1.491, 3.158, 19.755], [-0.399, 3.343, 17.772], [8.441, 4.105, 23.602], [-0.303, 9.684, 21.781], [3.187, 1.712, 21.598], [7.012, 7.221, 15.085], [1.443, 6.915, 23.544], [9.128, 9.557, 13.159], [6.693, 1.707, 21.595], [1.384, 9.702, 16.131], [3.592, 5.899, 17.808], [6.773, 5.703, 18.072], [5.456, 5.41, 15.96], [5.068, 4.505, 18.124], [2.843, 2.122, 15.066], [3.182, 6.96, 21.58], [8.666, 9.814, 18.297], [-0.304, 8.207, 23.165], [4.946, 9.353, 23.592], [1.444, 0.303, 22.078], [6.694, 9.68, 21.774], [9.627, 2.068, 15.073], [8.989, 9.01, 16.441], [3.193, 9.684, 21.781], [1.396, 10.068, 18.11], [-0.306, 2.96, 23.185], [3.139, 2.162, 19.515], [8.446, 6.91, 23.532], [-0.201, 2.085, 19.472], [8.444, 5.541, 22.064], [1.444, 5.547, 22.069], [3.307, 7.017, 19.361], [4.788, 0.573, 19.66], [4.948, 4.107, 23.603], [2.383, 8.644, 13.843], [1.516, 0.543, 19.944], [4.943, 6.913, 23.531], [-0.304, 1.712, 21.598], [6.694, 2.958, 23.181], [1.447, 6.289, 19.836], [8.498, 0.566, 19.962], [8.443, 9.35, 23.59], [3.947, 3.0, 17.399], [8.396, 4.429, 18.22], [8.446, 0.297, 22.074], [4.934, 5.767, 19.933], [6.693, 6.954, 21.577], [2.428, 8.085, 15.749], [8.478, 3.05, 19.724], [4.672, 1.354, 13.586], [8.761, 4.659, 15.884], [3.134, 8.684, 12.034], [4.382, 7.77, 15.499], [9.326, 6.97, 15.801], [0.207, 4.4, 13.472], [6.487, 4.505, 14.334], [6.042, 8.003, 17.42], [6.824, 10.709, 18.069], [2.97, 8.67, 17.984], [0.081, 8.76, 18.806], [2.445, 4.435, 12.682], [6.328, 6.563, 11.705], [0.944, 6.803, 15.667], [7.366, 7.946, 13.01], [0.061, 3.605, 15.698], [9.15, 6.592, 13.512], [-0.426, 10.479, 15.042], [6.782, 3.182, 17.861]]}, "run_times": ["melt and quench of 2 cells with the learned potential PET-MAD, 64 runs (164 atoms): 1,978 to 8,835 s each on 4 vCPUs (AMD EPYC, Intel Xeon).", "r²SCAN relaxation, 127 runs (164 atoms): 495 to 2,556 s each on 16 vCPUs (AMD EPYC, Intel Xeon).", "HSE06 single point, 4 runs (164 atoms): 1,406 to 2,789 s each on 16 vCPUs (Intel Xeon)."]}